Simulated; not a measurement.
{"material": "amorphous SiO₂/largely crystalline HfO₂ with an oxide layer of 50% Dy and 50% In, at 3.6×10¹⁴ cations/cm²", "family": "thinner and thicker dipole layers between amorphous silica and largely crystalline hafnia", "design": {"dopant": "Dy", "codopant": "In", "share": 50, "cations": 4}, "added_cations_1e14_per_cm2": {"Dy": 1.81, "In": 1.81}, "method": "Learned potentials made this structure. NEP89 quenched the two films, and PET-MAD relaxed them, and then, with every mass set to 25 u, melted the middle of the stack at 5000 K, held it at 3200 K for 4.5 ps, cooled it to 1400 K in 9 ps and then to 100 K, and relaxed it. r²SCAN in our DFT code at 500 eV (PAW, Γ point, dipole correction) then relaxed it for up to 12 steps, towards 0.12 eV/Å. Atoms tagged 0 stayed where the potentials put them, and those tagged 2 moved as one body. The undoped stacks' and crystalline oxides' values were calculated beforehand in our DFT code, with the same PAW files. A threshold shift is the vacuum step of a blank, which is the same stack with a layer of HfO₂, less this stack's. The learned potential is poor for open 4f shells, so it melted Y in place of Dy, and only the DFT relaxation tells the two apart. There Dy is trivalent, with its 4f electrons held in the core, so their levels are left out of the gap. The blank's layer has as many cations as this one. What HSE06 adds to the blank is taken from a blank with eight. No cell was tested for whether bonds still join the silica to the hafnia.", "check_against_measurements": "At this dose the method failed its check. With La, Al and Y, mean shifts from the blank were 0.165 V off, where predicting no shift gives 0.166, though the three came out in the measured order. From the stack with no layer, which wasn't the check's zero, they were 0.05 V off. The measured values were interpolated or scaled from other doses, and the other elements and quantities are unchecked at this one. Measured with Dy alone, in other stacks: about −0.25 V from a 1 nm cap, of which an unknown share reached the interface (Van Elshocht et al., Journal of Vacuum Science and Technology B 27, 209, 2009). No measured shift was compared for In.", "limits": "There is no silicon channel, gate metal or fixed charge, and the layer was put at the interface by hand. The potentials have no explicit long-range electrostatics. PET-MAD's energies favour large dipoles more than r²SCAN's do, so it probably exaggerates differences between layers. The slab's free faces can set its gap. The melt's height is fixed by an assumed volume for each oxide, which the added thickness mostly repeats.", "note": "This is one small glass. Its step scatters from glass to glass by 0.6 to 1.2 V, depending on the layer, so only the mean of many is a prediction. A state's shares are as our DFT code divides it among the atoms, and another division would give other shares.", "caution": "Some of these results are doubtful; see the notes after them.", "zero_of_the_shifts": "The blank only adds HfO₂ to HfO₂, which should shift nothing, yet its vacuum step lies 0.21 ± 0.05 V from that of the stack with no layer, for an unknown cause. So the zero of these shifts is unsure by about that much, and those from the blank were mostly more negative than the measured ones. This layer's mean shift is negative from the blank and positive from the stack with no layer, so the calculation doesn't show which way it moves a threshold.", "threshold_shift_of_all_cells_V": {"mean": -0.118, "standard_error": 0.064, "cells": 128, "mean_from_the_stack_with_no_layer": 0.095}, "r2SCAN": {"vacuum_step_hafnia_less_silica_eV": -0.141, "slab_gap_eV": 3.567, "highest_filled_state_shares": {"Si": 0.0, "O": 0.94, "Hf": 0.03, "In": 0.02, "Dy": 0.0}, "lowest_empty_state_shares": {"Si": 0.07, "O": 0.58, "Hf": 0.05, "In": 0.3, "Dy": 0.01}, "threshold_shift_V": -1.26, "largest_force_left_eV_per_angstrom": 0.116, "dopants": {"Dy": {"effective_coordination_number": 6.08, "oxygen_bond_angstrom": 2.282, "share_of_its_oxygens_on_Si": 0.25, "share_of_its_oxygens_on_Hf": 0.83}, "In": {"effective_coordination_number": 3.97, "oxygen_bond_angstrom": 2.068, "share_of_its_oxygens_on_Si": 0.25, "share_of_its_oxygens_on_Hf": 0.75}}, "Si_O_Si_bridges": 47, "oxygens_on_one_Si": 3, "O_O_bonds": 0}, "structure_from_the_learned_potentials": {"cell_angstrom": [10.5, 10.5, 28.0], "elements": "Si O O Si Si Si Si O O Si Si O Si O O O O O O Si O O Si O O O O Si O Si O Si O O O O O O Si O O O Si O Si O Si Si O Si O Si Si O O Si O O O O O O O Si O Si O O O O O O O O O Hf Hf Hf O O O Hf O Hf O Hf O Hf Hf Hf O O O Hf O O Hf Hf O O Hf Hf O O O Hf O O Hf O O Hf O O O O O Hf Hf O O Hf O O Hf O O Hf Hf O O O O O O O O O O O Hf O O O In O O O In Dy O Dy O O", "tags": "0001100000110101011101100110010111110111010011111000110111100100101010101212122222122221221121121121212111221112112121221122122221112112112111221111111111", "positions_angstrom": [[0.76, 0.581, 6.018], [4.452, 4.374, 8.184], [8.65, 3.185, 6.907], [3.54, 3.685, 12.287], [9.799, 5.036, 10.586], [4.683, 7.5, 6.717], [5.706, 1.906, 6.11], [0.191, 9.733, 6.724], [2.17, 0.05, 5.365], [8.631, 1.666, 6.318], [6.118, 7.25, 10.698], [5.802, 10.276, 9.486], [9.533, 9.768, 7.867], [9.559, 5.272, 13.662], [4.379, 6.017, 6.104], [0.367, 4.448, 11.694], [1.183, 1.844, 6.943], [1.797, 0.342, 11.001], [8.369, 4.831, 11.348], [8.515, 1.24, 12.373], [5.341, 3.475, 5.846], [4.481, 10.392, 11.73], [5.671, 5.471, 13.199], [3.704, 10.429, 7.62], [3.813, 7.754, 8.073], [9.987, 3.267, 16.982], [10.215, 6.632, 10.462], [9.352, 4.511, 7.511], [2.787, 3.875, 6.207], [0.853, 5.174, 13.202], [4.206, 8.718, 5.727], [8.371, 4.397, 12.911], [10.301, 9.96, 9.299], [7.176, 5.078, 13.863], [8.4, 2.774, 12.919], [4.53, 7.326, 10.419], [7.197, 1.58, 5.567], [6.552, 8.679, 11.376], [3.22, 4.351, 9.253], [6.202, 6.122, 11.817], [8.646, 0.603, 7.56], [3.726, 4.059, 10.724], [1.56, 3.396, 7.154], [2.054, 3.38, 8.7], [3.227, 7.264, 9.494], [2.434, 4.562, 13.046], [0.784, 7.558, 11.28], [3.298, 0.924, 11.223], [2.026, 8.018, 10.308], [7.62, 7.162, 7.866], [9.89, 1.242, 5.324], [4.726, 0.668, 8.65], [5.989, 10.172, 11.107], [3.208, 2.102, 12.312], [8.622, 8.436, 7.863], [0.256, 10.377, 10.789], [7.049, 6.924, 9.395], [3.828, 1.422, 9.765], [4.98, 4.022, 12.945], [9.582, 4.357, 9.107], [0.354, 4.46, 6.875], [0.145, 9.018, 11.742], [4.675, 0.869, 5.39], [4.265, 4.461, 6.559], [9.741, 1.036, 11.317], [3.661, 10.243, 5.995], [2.555, 5.822, 9.267], [8.454, 5.859, 7.282], [1.194, 6.781, 12.668], [5.608, 1.663, 7.727], [7.08, 0.72, 11.742], [6.298, 7.531, 6.979], [4.696, 6.515, 16.97], [6.537, 1.447, 22.673], [9.714, 8.319, 15.037], [5.099, 1.446, 21.148], [6.128, 1.496, 17.089], [10.355, 4.941, 21.143], [6.212, 10.195, 20.861], [8.982, 4.94, 22.611], [3.686, 6.701, 20.668], [10.349, 1.445, 21.144], [2.035, 3.278, 16.916], [5.097, 8.447, 21.153], [3.684, 10.199, 20.665], [7.685, 10.194, 22.245], [8.944, 3.186, 20.66], [3.423, 6.697, 18.535], [7.687, 6.693, 22.246], [7.688, 3.19, 22.243], [2.337, 8.634, 18.275], [2.014, 6.582, 16.951], [3.726, 8.451, 22.625], [0.857, 4.874, 17.247], [7.576, 1.388, 18.662], [8.937, 6.696, 20.661], [3.644, 10.191, 18.576], [8.799, 10.185, 18.486], [1.285, 8.446, 22.672], [10.116, 4.972, 18.959], [2.435, 6.696, 22.25], [8.656, 3.147, 18.538], [6.22, 3.194, 20.852], [10.088, 1.476, 18.936], [1.109, 5.346, 14.866], [3.402, 3.12, 18.491], [0.971, 3.193, 20.852], [6.543, 4.942, 22.673], [0.755, 1.641, 17.017], [6.248, 1.284, 15.127], [7.405, 6.352, 16.791], [2.436, 3.193, 22.247], [7.278, 3.284, 17.003], [4.861, 10.23, 17.03], [0.964, 6.695, 20.859], [4.784, 8.37, 19.027], [0.962, 10.196, 20.859], [8.688, 6.633, 18.592], [2.432, 10.197, 22.249], [8.978, 8.445, 22.616], [7.516, 4.943, 18.912], [8.555, 6.776, 15.142], [3.728, 1.446, 22.622], [3.693, 3.192, 20.664], [6.056, 4.851, 17.464], [6.212, 6.696, 20.862], [1.291, 4.943, 22.673], [10.349, 8.446, 21.145], [5.104, 4.943, 21.149], [2.303, 4.924, 18.759], [7.555, 10.203, 16.852], [10.15, 8.314, 18.929], [8.934, 10.196, 20.659], [4.806, 4.958, 19.047], [4.808, 1.48, 19.014], [6.538, 8.445, 22.676], [1.81, 8.685, 15.294], [7.65, 8.372, 18.661], [1.285, 1.449, 22.674], [10.369, 10.165, 17.062], [0.728, 8.287, 17.055], [2.342, 1.229, 18.284], [3.731, 4.944, 22.618], [8.978, 1.44, 22.618], [7.306, 10.137, 14.758], [4.757, 6.414, 14.065], [8.908, 0.241, 13.598], [0.932, 1.233, 15.108], [0.314, 9.966, 14.453], [2.805, 6.746, 14.879], [7.052, 8.106, 14.91], [6.11, 8.362, 17.129], [9.904, 6.564, 16.868], [4.79, 3.23, 17.058]]}, "structure_after_r2SCAN": {"cell_angstrom": [10.5, 10.5, 28.0], "elements": "Si O O Si Si Si Si O O Si Si O Si O O O O O O Si O O Si O O O O Si O Si O Si O O O O O O Si O O O Si O Si O Si Si O Si O Si Si O O Si O O O O O O O Si O Si O O O O O O O O O Hf Hf Hf O O O Hf O Hf O Hf O Hf Hf Hf O O O Hf O O Hf Hf O O Hf Hf O O O Hf O O Hf O O Hf O O O O O Hf Hf O O Hf O O Hf O O Hf Hf O O O O O O O O O O O Hf O O O In O O O In Dy O Dy O O", "tags": "0001100000110101011101100110010111110111010011111000110111100100101010101212122222122221221121121121212111221112112121221122122221112112112111221111111111", "positions_angstrom": [[0.76, 0.581, 6.018], [4.452, 4.374, 8.184], [8.65, 3.185, 6.907], [3.606, 3.598, 12.212], [9.812, 4.914, 10.594], [4.683, 7.5, 6.717], [5.706, 1.906, 6.11], [0.191, 9.733, 6.724], [2.17, 0.05, 5.365], [8.631, 1.666, 6.318], [6.125, 7.172, 10.679], [5.766, 10.202, 9.442], [9.533, 9.768, 7.867], [9.573, 4.985, 13.539], [4.379, 6.017, 6.104], [0.446, 4.273, 11.59], [1.183, 1.844, 6.943], [1.819, 0.228, 10.945], [8.394, 4.537, 11.297], [8.506, 0.98, 12.359], [5.341, 3.475, 5.846], [4.462, 10.311, 11.686], [5.731, 5.318, 13.068], [3.704, 10.429, 7.62], [3.813, 7.754, 8.073], [9.869, 2.682, 16.672], [10.166, 6.526, 10.509], [9.352, 4.511, 7.511], [2.787, 3.875, 6.207], [0.872, 4.941, 13.107], [4.206, 8.718, 5.727], [8.388, 4.088, 12.844], [10.316, 9.867, 9.293], [7.193, 4.815, 13.748], [8.427, 2.494, 12.95], [4.534, 7.23, 10.416], [7.197, 1.58, 5.567], [6.523, 8.601, 11.366], [3.229, 4.332, 9.242], [6.308, 5.977, 11.707], [8.646, 0.603, 7.56], [3.806, 4.003, 10.666], [1.56, 3.396, 7.154], [2.054, 3.38, 8.7], [3.231, 7.222, 9.488], [2.555, 4.57, 12.924], [0.785, 7.414, 11.297], [3.29, 0.851, 11.201], [2.018, 7.922, 10.333], [7.62, 7.162, 7.866], [9.89, 1.242, 5.324], [4.726, 0.668, 8.65], [5.963, 10.093, 11.062], [3.167, 2.049, 12.256], [8.622, 8.436, 7.863], [0.283, 10.264, 10.786], [7.057, 6.898, 9.373], [3.83, 1.404, 9.764], [5.069, 3.846, 12.843], [9.582, 4.357, 9.107], [0.354, 4.46, 6.875], [0.183, 8.897, 11.758], [4.675, 0.869, 5.39], [4.265, 4.461, 6.559], [9.758, 0.89, 11.316], [3.661, 10.243, 5.995], [2.55, 5.791, 9.24], [8.454, 5.859, 7.282], [1.134, 6.594, 12.66], [5.608, 1.663, 7.727], [7.078, 0.628, 11.626], [6.298, 7.531, 6.979], [4.487, 5.925, 16.627], [6.416, 0.831, 22.377], [9.688, 7.802, 14.768], [4.978, 0.83, 20.852], [5.994, 0.914, 16.801], [10.233, 4.325, 20.847], [6.09, 9.578, 20.565], [8.86, 4.324, 22.316], [3.564, 6.085, 20.372], [10.228, 0.829, 20.848], [1.92, 2.697, 16.638], [4.975, 7.831, 20.857], [3.562, 9.583, 20.369], [7.563, 9.578, 21.949], [8.822, 2.569, 20.364], [3.294, 6.101, 18.287], [7.566, 6.077, 21.95], [7.566, 2.574, 21.947], [2.204, 8.066, 18.08], [1.848, 6.034, 16.802], [3.604, 7.835, 22.329], [0.75, 4.285, 16.981], [7.445, 0.809, 18.374], [8.816, 6.079, 20.365], [3.525, 9.596, 18.285], [8.668, 9.616, 18.198], [1.164, 7.83, 22.376], [9.977, 4.368, 18.664], [2.313, 6.079, 21.954], [8.544, 2.561, 18.24], [6.099, 2.578, 20.556], [9.963, 0.895, 18.639], [1.096, 4.83, 14.745], [3.284, 2.518, 18.198], [0.849, 2.577, 20.556], [6.421, 4.325, 22.377], [0.644, 1.067, 16.728], [6.1, 0.735, 14.827], [7.239, 5.804, 16.539], [2.315, 2.577, 21.951], [7.159, 2.701, 16.703], [4.722, 9.634, 16.717], [0.842, 6.079, 20.563], [4.675, 7.754, 18.717], [0.84, 9.58, 20.563], [8.538, 6.043, 18.323], [2.311, 9.58, 21.953], [8.856, 7.829, 22.32], [7.382, 4.339, 18.621], [8.488, 6.31, 14.958], [3.606, 0.83, 22.326], [3.571, 2.576, 20.368], [5.944, 4.258, 17.166], [6.091, 6.08, 20.566], [1.169, 4.327, 22.377], [10.227, 7.83, 20.849], [4.982, 4.327, 20.853], [2.19, 4.304, 18.497], [7.416, 9.641, 16.571], [10.016, 7.729, 18.661], [8.812, 9.58, 20.363], [4.691, 4.372, 18.738], [4.693, 0.876, 18.709], [6.416, 7.828, 22.38], [1.794, 8.154, 15.157], [7.526, 7.797, 18.356], [1.164, 0.833, 22.378], [10.241, 9.606, 16.786], [0.614, 7.731, 16.846], [2.229, 0.628, 17.975], [3.61, 4.328, 22.322], [8.856, 0.824, 22.322], [7.206, 9.618, 14.481], [4.787, 6.275, 13.858], [8.843, -0.141, 13.465], [0.912, 0.672, 14.828], [0.316, 9.396, 14.201], [2.866, 6.267, 14.826], [7.003, 7.609, 14.654], [5.98, 7.793, 16.831], [9.767, 6.019, 16.616], [4.665, 2.642, 16.758]]}, "notes_on_the_results": {"known_limit": "Where our DFT code holds a lanthanide's 4f shell in the core, it uses pslibrary's PAW files with an added f projector. That projector was set by agreement with VASP, so a repeat in VASP isn't wholly independent. "}, "run_times": ["melt and quench of 2 cells with the learned potential PET-MAD, 64 runs (154 atoms): 1,740 to 5,097 s each on 4 vCPUs (AMD EPYC, Intel Xeon).", "r²SCAN relaxation in our DFT code, 128 runs (154 atoms): 79 to 1,364 s each on 16 vCPUs (AMD EPYC, Intel Xeon).", "HSE06 single point in our DFT code, 4 runs (154 atoms): 399 to 471 s each on 16 vCPUs (AMD EPYC)."]}